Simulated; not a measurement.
{"material": "amorphous La₀.₉B₀.₁O₁.₅ on GaN", "family": "amorphous insulators on GaN and silicon carbide", "design": {"channel": "GaN", "host": "La", "guest": "B", "share": 0.1, "nitrogen": 0}, "what": "band alignment of amorphous La₀.₉B₀.₁O₁.₅ on GaN(0001)", "method": "The line-up is the mean of 10 stacks in r²SCAN, and the insulator's edges are the median of 6 vibrating cells in dielectric-dependent PBE0. All were quenched with the learned potential PET-MAD. The channel's edges are HSE06's, with spin–orbit coupling. The code is our DFT code, but for the channel's lattice and spin–orbit shift and the permittivity, which are VASP's. The interfaces are abrupt, with no interlayer. A stack has a gap if r²SCAN gives it over 0.3 eV at its one k-point. The others are averaged in, and the barriers are unsound if they are the majority. The optical permittivity is from r²SCAN in VASP.", "check_against_measurements": {"summary": "Barriers for holes were compared with 18 photoemission values from three groups, mostly of simple oxides on GaN. A change of insulator within one group's values was 0.63 eV off, against 1.03 eV for predicting no change, but among the metal oxides alone it was hardly better than predicting no change. Barriers for electrons failed the same check (1.6 eV off, no better than no change), and oxynitrides, the interface's own dipole and the other properties are unchecked.", "properties": {"barrier for holes": {"bar": "missed, with an error in a change of 0.63 eV, where 0.5 was allowed and predicting no change gives 1.03", "least_change_taken_as_resolved": "0.65 eV"}}, "failed": {"barrier for electrons": "an error in a change of 1.63 eV, against a bar of 0.50 and 1.60 for predicting no change"}}, "known_limit": "Against 12 measured cases on GaN and SiC, ten of this method's conduction edges were within about 0.8 eV, as often high as low. MgO's was about 3 eV too low, and that of an oxide of Al and Ti 1.5 eV too high. So a change in the barrier for electrons between insulators was no better than predicting none.", "caveats": ["By our own rule, a cell is partly crystallised if its cations' strongest Bragg peak is over half a perfect crystal's. Glassy ones have 0.15 to 0.4 of it, and some lie between.", "The hybrid's gaps of these glasses can miss those of real films by about 2 eV either way. Silica's is 9.9 eV against a measured 8.9 (Afanas'ev and Stesmans, 2000), and MgO's barriers on GaN are 2.3 eV for holes and 0.1 for electrons, against a measured 1.2 and 2.8 (Supardan and colleagues, 2019)."], "against_photoemission": "This very pair wasn't compared. In the check's La₂O₃ on GaN, the barrier for holes is 0.97 eV below one group's measured value. This design may miss by another amount.", "percent_of_stacks_with_a_gap": 100.0, "channel_gap_ev": 3.154, "values": {"electron_barrier_ev": 1.573, "hole_barrier_ev": 0.414, "insulator_gap_ev": 5.141, "density_g_cm3": 5.81, "optical_permittivity": 3.988}, "standard_errors_of_sampling": {"electron_barrier_ev": 0.102, "hole_barrier_ev": 0.073, "insulator_gap_ev": 0.072, "density_g_cm3": 0.051, "optical_permittivity": 0.021}, "partly_crystallised_but_counted_with_the_rest": {"stacks": "0 of 10", "cells_of_the_glass": "0 of 6"}, "definitions": "The barrier for holes is the channel's valence edge less the insulator's, and that for electrons is the insulator's conduction edge less the channel's. By our own rule, the glass's valence edge passes over one filled level for every 20 anions, which in oxides usually puts it 0.2 to 0.7 eV under the highest, and with nitrogen can put it further. Its conduction edge passes over up to as many empty levels that are spread over fewer than ten atoms.", "run_times": ["r²SCAN and HSE06 on the channel's crystal in our DFT code (4 atoms): 11 s on 16 vCPUs (Intel Xeon).", "melt, quench and vibrations of the glass with PET-MAD, 6 runs (95 atoms): 831 to 1,087 s each on 4 vCPUs (Intel Xeon).", "r²SCAN relaxation of the glass in our DFT code, 6 runs (95 atoms): 222 to 723 s each on 16 vCPUs (AMD EPYC, Intel Xeon).", "levels of the glass in our DFT code, once with HSE06 and twice with dielectric-dependent PBE0, 6 runs (95 atoms): 248 to 465 s each on 16 vCPUs (AMD EPYC, Intel Xeon).", "melt and quench of the insulator on the channel with PET-MAD, 10 runs (277 atoms): 621 to 2,368 s each on 16 vCPUs (AMD EPYC, Intel Xeon).", "r²SCAN relaxation of the stack in our DFT code, 10 runs (367 atoms): 546 to 1,194 s each on 16 vCPUs (AMD EPYC, Intel Xeon)."]}